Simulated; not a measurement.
{"formula": "BiAlO3", "space_group": "Pmc2_1", "property": "piezoelectric response", "method": {"name": "r²SCAN, from the Berry phases and stresses of strained cells, the Born charges and the vibrations at Γ, at 0 K", "program": "dft", "known_error": "In our tests of r²SCAN on three crystals like wurtzite, d₃₃ was 2 to 20% from the measured one, and a soft crystal's coefficients, or those whose electrons' and atoms' parts largely cancel, can be much further off."}, "notes": ["The coefficients are the independent ones of one domain, in Voigt's notation, with x along a and y in the plane of a and b. e is for a held strain, and d for a free crystal. Both change sign in the inverted crystal.", "The values leave out spin–orbit coupling.", "The remaining notes are on the crystal's structure and ground state.", "With spin–orbit coupling a gap in r²SCAN is usually too narrow, so it needn't be nearer the real one than the gap without."], "caution": "The crystal's structure or ground state is in some doubt; see the notes after the results.", "structure": {"cell": {"a": 3.637, "b": 5.593, "c": 5.75}, "sites": [["Bi", "2a", 0, 0.1952, 0], ["Al", "2b", 0.5, 0.2953, 0.4372], ["O", "2a", 0, 0.2381, 0.3819], ["O", "2b", 0.5, 0.0222, 0.6247], ["O", "2b", 0.5, 0.4635, 0.144]], "relaxed_in": "r²SCAN", "starting_structure": "a calculated one from the Alexandria database"}, "values": {"largest_longitudinal_e_C_per_m2": 4.5, "largest_longitudinal_d_pC_per_N": 36.4, "largest_shear_d_pC_per_N": 60.2, "size_of_hydrostatic_d_pC_per_N": 32.4, "largest_longitudinal_g_mV_m_per_N": 139, "largest_thickness_coupling_k2_percent": 33.6, "largest_shear_thickness_coupling_k2_percent": 40.0, "largest_clamped_film_e31f_C_per_m2": 2.61, "largest_harvesting_figure_GPa": 18.5, "e_C_per_m2": {"e15": 4.57, "e24": 2.03, "e31": 0.95, "e32": 1.52, "e33": 2.59}, "d_pC_per_N": {"d15": 50.4, "d24": 60.2, "d31": -10.4, "d32": 18.0, "d33": 24.8}, "elastic_constants_GPa": {"C11": 284, "C12": 107, "C13": 79.5, "C22": 175, "C23": -20.6, "C33": 153, "C44": 33.7, "C55": 90.7, "C66": 126}}, "ground_state": {"method": "r²SCAN", "program": "dft", "energy_above_hull_meV_per_atom": 59, "magnetic_order": "none"}, "notes_on_the_results": {"notes": ["The longitudinal e is largest in size along (x, y, z) = (0.74, 0.00, 0.67), at +4.50 C/m². Of that, −0.43 comes from the electrons with the atoms held, and +4.93 from the atoms' shifts, to which the vibration at 86 cm⁻¹ (56% O, 26% Bi and 18% Al, by kinetic energy) gives +3.73.", "A plate's most nearly longitudinal thickness vibration has a coupling k² of up to 33.6%, with the plate's normal along (x, y, z) = (0.00, 0.66, 0.75). Along it, the static permittivity with the cell held is 18.2, and the stiffness against stretching is 105 GPa. A shear thickness vibration's k² is up to 40.0%, with the normal along b. Its motion is along (x, y, z) = (0.00, 0.00, 1.00), with an e of 2.03 C/m² in size and a stiffness at zero field of 33.7 GPa. The static permittivity along that normal is 20.6.", "In a film that its substrate holds in the plane, the transverse coefficient e₃₁,f, which is the charge on its faces for a stretch in the plane, is up to 2.61 C/m² in size, with the film's normal along (x, y, z) = (0.71, 0.00, 0.70). With that normal, e₃₁,f is −2.61 C/m² for a stretch along (x, y, z) = (−0.70, 0.00, 0.71), against +1.34 for one across that. Of the −2.61, +0.21 comes from the electrons with the atoms held, and −2.82 from the atoms' shifts, to which the vibration at 86 cm⁻¹ (56% O, 26% Bi and 18% Al, by kinetic energy) gives −4.25. The harvesting figure e₃₁,f²/ε is up to 18.5 GPa, with the normal along c, where e₃₁,f is 1.87 C/m² in size and the film's relative permittivity is 21.4.", "In size, the largest longitudinal d is 36.4 pC/N, along (x, y, z) = (0.00, 0.72, 0.70). The largest voltage coefficient g of a plate with electrodes on its faces, which is d over the free crystal's permittivity, both along its normal, is 139 mV m/N, along (x, y, z) = (0.00, 0.64, 0.77). The largest shear coefficient of any cut is 60.2 pC/N in size, with the field along b, and the shear in a plane that contains the field. The hydrostatic coefficient, which is the polarisation that an equal pressure on all sides gives, is 32.4 pC/N in size. For a field along the polar axis, in whichever sense gives the larger result, the least of the three principal strain coefficients is −10.4 pC/N.", "The remaining notes are on the crystal's structure and ground state.", "Another structure of this formula, one built by analogy with a form of BiGaO₃, in space group Pcca, lies 13 meV per atom below the crystal.", "Another structure of this formula, a measured one (COD 4002369) in space group R3c, lies 6 meV per atom below the crystal.", "Without spin–orbit coupling, a wide gap in r²SCAN of an oxide of Bi is typically within about 10% of the measured edge of absorption."]}, "run_times": {"this_property": ["r²SCAN DFPT Γ-point phonons, permittivity and Born charges with their ground state (10 atoms, 72 k-points, further k-points of its own for the field's response): 12 s on 16 vCPUs (AMD EPYC).", "r²SCAN DFPT Γ-point phonons with their ground state (10 atoms, 300 k-points): 23 s on 16 vCPUs (AMD EPYC).", "r²SCAN single point with Berry-phase polarisation, 7 runs (10 atoms, 175 k-points): 15 to 22 s each on 4 vCPUs (Intel Xeon), summing to 2.3 min.", "Together these used 19 vCPU-minutes."]}}